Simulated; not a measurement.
{"formula": "Sc2SbP", "space_group": "R-3m", "property": "optical response and colour of a metal", "method": {"name": "r²SCAN", "program": "dft", "known_error": "In our tests on 21 metals, its reflectance near 633 nm missed the measured one by 4 percentage points in the median, but by 19 to 28 in copper, TiN and AuAl₂, and in an earlier test by 38 in VN."}, "notes": ["The spectrum is that of independent particles, without local fields or spin–orbit coupling. The free electrons' damping isn't calculated, but taken as 0.1 eV. The transitions between bands are smeared by 0.1 eV, and their lifetimes, which would smooth peaks and dips, are left out.", "A reflectance is a flat surface's at normal incidence, and the colour is that of its mirror reflection in daylight. They and ε are means over polarisations. The film is free-standing and has that mean ε, and the sunlight is AM1.5G. The sphere is far smaller than the wavelength, and a value for a range is a mean over photon energy. The dip is the lowest clear local minimum from 390 to 750 nm, and its place is only rough.", "The lowest plasmon is taken as the first energy at which ε₁ rises through zero with an ε₂ under 2, or under 5 if that zero is sharp. The strongest peak of energy loss can lie far higher. Over 8 eV ε₁ often grazes zero, so the plasmon can be many eV wide, and another zero could have counted. Its energy hasn't been tested against measurement."], "values": {"unscreened_plasma_energy_of_free_electrons_eV": 2.99, "least_unscreened_plasma_energy_over_polarisations_eV": 2.62, "polarisation_of_plasmon_and_onset": "across c", "lowest_plasmon_eV": 16.55, "interband_onset_eV": null, "reflectance_percent": {"450 nm": 45, "550 nm": 40, "633 nm": 37, "650 nm": 37}, "permittivity_at_633_nm": {"ε1": 8.2, "ε2": 11}, "dip_in_reflectance": {"wavelength_nm": 660, "reflectance_percent": 37}, "interband_ε2": {"0.5 eV": 10, "0.75 eV": 12, "1 eV": 12, "1.25 eV": 14, "1.5 eV": 14, "2 eV": 11, "3 eV": 16, "5 eV": 7.8}, "colour_CIELAB": {"L*": 69, "a*": 0, "b*": -6, "C*": 6}, "sunlight_absorbed_by_an_opaque_piece_percent": 57, "daylight_through_a_10_nm_film_percent": 34, "width_of_hyperbolic_range_eV": 0.0, "absorption_of_a_small_sphere_in_water_um2_per_um3": {"400 to 700 nm": 11, "700 to 1350 nm": 6.6}, "mean_interband_ε2_from_800_to_2500_nm": 13}, "structure": {"cell": {"a": 3.913, "c": 19.793}, "sites": [["Sc", "6c", 0, 0, 0.2403], ["Sb", "3a", 0, 0, 0], ["P", "3b", 0, 0, 0.5]], "relaxed_in": "r²SCAN", "starting_structure": "a calculated one from the Alexandria database"}, "ground_state": {"method": "r²SCAN", "program": "dft", "energy_above_hull_meV_per_atom": 35, "magnetic_order": "none"}, "notes_on_the_results": {"notes": ["The free electrons' plasma energy is 2.99 eV (3.2 across c and 2.6 along c). The plasmon is given for light polarised across c, where the crystal conducts best. That polarisation's ε₁ first rises through zero at 0.76 eV, but with an ε₂ of 20 that is too damped to count as a plasmon. The lowest zero that is sharp, or has little loss, is the plasmon at 16.55 eV. By axis, the lowest plasmons are: none under 8 eV (a zero at 0.76 eV is too damped) across c and 0.56 eV along c.", "Up to 8 eV, the mean ε₂ of the transitions between bands has local peaks of 14 at 1.3 eV and 17 at 2.9 eV. For light polarised across c, the ε₂ of the transitions between bands is already over 1 at 0.3 eV, the lowest energy that is looked at, so no onset is given. A clear window, in which it stays under 1 just above the plasmon, is looked for only where the plasmon lies under 5 eV.", "At 633 nm, by axis, ε is 8.0 + 7.4i across c and 8.5 + 19i along c. Depending on the polarisation, it reflects 32% across c and 48% along c, a contrast of 16 points.", "The absorption of a small sphere of it in water has no strong, clear peak between 0.5 and 5 eV, but rises to 60 μm² per μm³ by 5 eV. The sphere's plasmon needs ε₁ near −3.5 and a small ε₂.", "From 3.38 eV to 4.54 eV, ε₁ is negative for one polarisation and positive for another, and that is the widest of several such stretches. But to count as hyperbolic it has to be larger in size than ε₂ in both, and no such range is 0.05 eV wide. Within that stretch it comes nearest at 3.96 eV, where ε is −1.0 + 10i across c and 1.5 + 11i along c."]}, "run_times": {"this_property": ["r²SCAN single point with independent-particle optics (4 atoms, 864 k-points, 58 bands, k·p interpolation between the k-points): 43 s on 4 vCPUs (Intel Xeon)."]}}